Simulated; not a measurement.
{"property": "migration barrier of a dopant or an impurity", "host": "ZrO2", "host_structure": "monoclinic", "guest": "Cl", "defect": "interstitial Cl", "charge": 1, "unpaired_electrons": 0, "choice_of_charge": "A rough first look in r²SCAN tried the charges +1 and −1. This one was taken as the lowest of those over part of the gap. It needn't be the stable one at a given Fermi level.", "definition": "The highest point of the lowest path that was found on which the guest can travel without end in at least one direction, counted from the defect's lowest form (a form is a relaxed local minimum), at a fixed charge and spin. As for diffusion in equilibrium, the path needn't pass through that form, though a guest that starts there has to get out of it first. The guest may take a host atom's site while that atom stays beside it (within 3.3 Å for the lowest form, unless the path has a lower one, and about 4.7 Å on the way, or 0.3 Å more in the larger cell). It leaves out the energy to form the defect, and any trapping at others.", "method": "Plane-wave PAW DFT in our DFT code, on the host's r²SCAN lattice, with the supercell fixed and all atoms free. Forms were relaxed from many starts and joined by climbing-image elastic bands, in r²SCAN at 420 eV, in 96 sites with one mean-value k-point. The search then went on from its low forms and hops in 240 sites with the Γ point. In all it took 242 relaxations and 198 bands in r²SCAN. r²SCAN's barrier is from single points on the deciding structures, at 520 eV with one mean-value k-point. HSE06's adds to each of those the change from r²SCAN to HSE06 in the 96-site cell, where both relaxed the forms and the bands. HSE06 had no search of its own. The barrier has no spin polarisation. Single points at 420 eV, with the searches' k-points, then tested the lowest form and the highest saddle against r²SCAN's triplet and, if that lay under 2.5 eV above, against a start with opposite spins. Warnings about magnetism can come from those. A charged cell has a uniform background, and no correction, which would nearly cancel in a barrier. There is no zero-point, thermal, spin–orbit or added dispersion term.", "known_errors": "Against measured barriers of interstitials, r²SCAN missed 13 in covalent semiconductors, mostly silicon, by 0.11 eV on average (at worst 0.75 too low); 5 of H, Li and He in TiO₂, SnO₂ and In₂O₃ by 0.42 eV on average (at worst 1.15 too low); and 10 loosely measured ones, most in nitrides, by 0.43 eV on average (at worst 1.15 too low). HSE06 did about as well. None was of a halogen or in HfO₂, ZrO₂ or Al₂O₃, and a measured barrier can include trapping or be along a harder direction. The search can miss a lower form or path. A second one, with other random starts and twice the effort, moved 3 of 97 barriers by over 0.1 eV. VASP, on the same structures, came within 0.02 eV of 18 r²SCAN barriers of closed-shell defects in hosts with a gap, on average, and 0.11 at worst.", "doubts": ["Some of these results are doubtful; see the notes after them."], "migration_barrier_eV": {"r2SCAN": 1.46, "HSE06": 1.71}, "r2SCAN_barrier_is_for_travel": "within the (1 0 0) plane", "directions": {"about": "These are r²SCAN's as relaxed, and those by extent count from form A. Directions and planes are in the conventional cell, and stand for their equivalents, which together may span more dimensions than one path does. All but the lowest had a lighter search, and so are upper bounds.", "r2SCAN_barriers_by_extent_of_travel_eV": {"within the (1 0 0) plane": 1.47, "in all three dimensions": 2.57}}, "path": {"about": "Structures and energies here are r²SCAN's as relaxed, before the final single points, and energies count from form A. A letter stands for all of a form's copies by symmetry, and a hop may be taken either way. Up to five of the lowest forms are listed, with those on the path. Other atoms than those named may lie well off their sites.", "forms": {"A": {"r2SCAN_energy_eV": 0.0, "is": "Cl 0.9 Å from a site of O, with a displaced O atom 2.9 Å from it. Nearest to the guest are 2 Zr at 2.45 to 2.46 Å, 9 O at 2.59 to 2.98 Å, 1 Zr at 2.70 Å and 1 Zr at 2.94 Å."}, "B": {"r2SCAN_energy_eV": 0.35, "is": "Cl between the sites, with a displaced O atom 2.6 Å from it. Nearest to the guest are 4 Zr at 2.46 to 2.71 Å, 4 O at 2.52 to 2.60 Å and at least 4 O at 2.83 to 2.89 Å."}, "C": {"r2SCAN_energy_eV": 0.35, "is": "Cl 0.9 Å from a site of O, with a displaced O atom 3.7 Å from it. Nearest to the guest are 3 Zr at 2.46 to 2.56 Å, 8 O at 2.56 to 3.00 Å and at least 1 Zr at 2.89 Å."}, "D": {"r2SCAN_energy_eV": 0.36, "is": "Cl 0.9 Å from a site of O, with a displaced O atom 3.0 Å from it. Nearest to the guest are 3 Zr at 2.42 to 2.60 Å, 8 O at 2.59 to 2.99 Å and at least 1 Zr at 2.94 Å."}, "E": {"r2SCAN_energy_eV": 0.37, "is": "Cl 0.5 Å from a site of O, with a displaced O atom 3.4 Å from it. Nearest to the guest are 3 Zr at 2.42 to 2.61 Å and 7 O at 2.66 to 2.96 Å."}, "F": {"r2SCAN_energy_eV": 0.37, "is": "Cl between the sites, with a displaced O atom 2.7 Å from it. Nearest to the guest are 4 Zr at 2.43 to 2.77 Å and at least 8 O at 2.55 to 2.93 Å."}, "G": {"r2SCAN_energy_eV": 0.39, "is": "Cl 0.6 Å from a site of O, with a displaced O atom 3.5 Å from it. Nearest to the guest are 3 Zr at 2.44 to 2.63 Å and 8 O at 2.59 to 3.00 Å."}, "H": {"r2SCAN_energy_eV": 0.5, "is": "Cl between the sites. Nearest to the guest are 2 O at 1.88 to 1.90 Å."}, "I": {"r2SCAN_energy_eV": 0.62, "is": "Cl between the sites. Nearest to the guest are 1 O at 1.71 Å."}, "J": {"r2SCAN_energy_eV": 0.75, "is": "Cl between the sites. Nearest to the guest are 2 O at 1.89 to 1.91 Å."}, "K": {"r2SCAN_energy_eV": 0.85, "is": "Cl between the sites. Nearest to the guest are 1 O at 1.75 Å and 1 O at 2.07 Å."}}, "hops": [{"hop": 1, "between": ["I", "A"], "largest_moves": "O by 1.8 Å and Cl by 0.6 Å", "r2SCAN_energies_along_it_eV": [0.62, 0.72, 1.15, 0.38, 0.13, 0.0]}, {"hop": 2, "between": ["H", "I"], "largest_moves": "Cl by 1.1 Å", "r2SCAN_energies_along_it_eV": [0.5, 0.55, 0.71, 0.76, 0.82, 0.72, 0.62]}, {"hop": 3, "between": ["A", "E"], "largest_moves": "O by 2.0 Å", "r2SCAN_energies_along_it_eV": [0.0, 0.28, 0.71, 1.42, 0.73, 0.49, 0.37]}, {"hop": 4, "between": ["E", "G"], "largest_moves": "O by 1.9 Å", "r2SCAN_energies_along_it_eV": [0.37, 0.49, 1.25, 0.89, 0.71, 0.39]}, {"hop": 5, "between": ["G", "D"], "largest_moves": "Cl by 1.5 Å and O by 1.0 Å", "r2SCAN_energies_along_it_eV": [0.39, 0.54, 0.7, 0.51, 0.36]}, {"hop": 6, "between": ["F", "D"], "largest_moves": "O by 0.6 Å and O by 0.6 Å", "r2SCAN_energies_along_it_eV": [0.37, 0.38, 0.38, 0.38, 0.36]}, {"hop": 7, "between": ["F", "C"], "largest_moves": "O by 2.0 Å", "r2SCAN_energies_along_it_eV": [0.37, 1.17, 0.5, 0.35, 0.37, 0.35]}, {"hop": 8, "between": ["K", "C"], "largest_moves": "O by 1.4 Å", "r2SCAN_energies_along_it_eV": [0.85, 1.03, 1.47, 0.58, 0.35], "is_the_highest": true}, {"hop": 9, "between": ["K", "J"], "largest_moves": "Cl by 1.0 Å", "r2SCAN_energies_along_it_eV": [0.85, 0.88, 0.93, 0.82, 0.75]}], "a_sequence_of_hops_that_repeats": [1, 2, 2, 1, 3, 4, 5, 6, 7, 8, 9, 9, 8, 7, 6, 5, 4, 3], "at_the_highest_saddle": "Nearest to the guest are 1 O at 1.98 Å and 1 O at 2.39 Å."}, "r2SCAN_as_relaxed_by_sites_in_the_supercell_eV": {"96": 1.46, "240": 1.47, "96, for the larger cell's form and saddle": 1.46}, "structures": {"about": "The cells are the host's r²SCAN ones. The atoms are those within 4.5 Å of the guest, in Å from it, as r²SCAN relaxed them. The saddle needn't lie beside the lowest form.", "space_group": "P2_1/c (14)", "conventional_cell_ang": [[5.154, 0.0, 0.0], [0.0, 5.226, 0.0], [-0.872, 0.0, 5.259]], "supercell_ang": [[-3.41, 10.451, -10.518], [3.41, 10.451, 10.518], [14.59, 0.0, 5.259]], "lowest_form": ["Cl 0.00 0.00 0.00", "Zr 1.06 2.21 -0.07", "Zr -2.30 -0.77 0.42", "O -1.03 -2.37 -0.21", "O 0.32 1.58 -2.14", "Zr 0.54 -0.33 2.62", "O 2.03 0.93 1.61", "O 1.57 -1.82 1.46", "O 2.54 0.89 -1.01", "O -1.27 -1.29 2.24", "O -0.51 1.53 2.39", "O 2.01 -1.69 -1.20", "Zr 1.33 -0.17 -2.61", "O -2.70 0.80 -0.98", "O -0.81 2.97 -0.21", "O -0.43 -1.24 -2.83", "Zr 3.15 -0.63 0.42", "Zr 0.85 -3.28 0.01", "Zr -1.54 2.41 -2.21", "O -3.14 0.87 1.66", "O -3.27 -1.72 -1.21", "O -0.96 0.94 3.66", "Zr -1.60 -2.84 -2.19", "O 1.60 3.52 1.43", "O 2.05 3.61 -1.21", "O 0.16 -3.87 -1.93", "O -2.24 0.93 -3.60", "O -3.70 -1.83 1.46"], "highest_saddle": ["Cl 0.00 0.00 0.00", "O 0.51 0.36 -1.88", "O -0.06 -0.04 2.39", "Zr 1.88 -1.07 -1.28", "Zr -1.49 1.92 -0.69", "Zr 1.28 1.44 1.69", "O -2.52 0.25 0.63", "O 0.10 -2.16 -1.56", "O 2.70 0.23 0.53", "O -0.51 2.45 1.19", "O -2.06 0.34 -2.03", "Zr -1.75 -1.27 2.02", "O -0.48 -2.71 1.23", "O 2.37 -2.36 0.30", "O -0.12 3.25 -1.37", "Zr -0.77 -1.30 -3.31", "O 2.25 2.87 0.35", "O -2.83 -2.31 0.34", "Zr -1.25 -3.44 -0.66", "O 1.21 -0.51 -3.49", "Zr -3.56 -0.83 -1.06", "O 3.30 0.26 -2.11", "O 2.35 0.31 3.21", "O -2.37 -2.36 -2.28", "O -2.92 2.95 0.34", "Zr 3.45 -1.28 1.95", "O 1.86 -2.37 2.94", "Zr 3.87 1.76 -0.65", "O -2.84 0.28 3.24", "Zr 1.21 -3.89 1.55", "Zr 0.78 -0.83 4.21", "O -2.48 2.88 -2.31", "O -0.94 -1.95 3.88", "O 2.87 -2.50 -2.36"]}, "notes_on_the_results": {"doubts": ["The r²SCAN search in 96 sites also met a path whose top is at only about 1.2 eV. It isn't counted, since it has a dip that relaxes to a form in which the displaced host atom is further from the guest, or the host further rearranged. The real barrier could be that low."]}, "warnings_in_any_run_including_those_set_aside": {"cutoff_below_recommended": "The cutoff of 420 eV is below the recommended 500 eV.", "changed_orbitals": "An atom's p, d or f electrons moved to other orbitals or atoms between two SCF runs.", "neb_end_point": "The last end point has a residual force of 0.413 eV/Å, so the barrier from this end point is underestimated.", "barrier_in_doubt": "The path is highest at an end point, so it has no barrier, to the accuracy of force_tolerance.", "lost_moment": "An atom or the cell lost its initial magnetic moment."}, "run_times": ["a first look at one charge, with several r²SCAN relaxations side by side, in our DFT code (97 atoms): 271 s on 16 vCPUs (AMD EPYC).", "a stretch of the search, which is many r²SCAN relaxations and elastic bands, in our DFT code, 7 runs (97 to 241 atoms): 1,251 to 6,698 s each on 16 vCPUs (AMD EPYC).", "r²SCAN single point, in our DFT code, 2 runs (97 atoms): 16 to 28 s each on 16 vCPUs (AMD EPYC).", "r²SCAN single point, at the higher cutoff and on the finer mesh, in our DFT code, 4 runs (241 atoms): 69 to 97 s each on 16 vCPUs (AMD EPYC).", "relaxations in r²SCAN and then in HSE06, in our DFT code (97 atoms): 184 s on 16 vCPUs (AMD EPYC).", "elastic bands in r²SCAN and then in HSE06, with their ends' relaxations, in our DFT code, 3 runs (97 atoms): 496 to 949 s each on 16 vCPUs (AMD EPYC).", "HSE06 single point, in our DFT code (97 atoms): 87 s on 16 vCPUs (AMD EPYC).", "r²SCAN single points that test a closed shell against spin-polarised states, in our DFT code (241 atoms): 243 s on 16 vCPUs (AMD EPYC).", "r²SCAN and HSE06 single points that test a closed shell against spin-polarised states, in our DFT code, 2 runs (97 atoms): 272 to 386 s each on 16 vCPUs (AMD EPYC)."]}